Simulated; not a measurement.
{"formula": "NbBr5", "space_group": "P-1", "property": "the gap in a hybrid whose share of exact exchange follows the crystal's screening", "method": {"name": "a dielectric-dependent hybrid, starting from the crystal as relaxed in r²SCAN+rVV10", "program": "dft", "run_in": "DD-r²SCANH with spin–orbit coupling", "in_general": "DD-r²SCANH is r²SCAN with a share 1/ε∞ of exact exchange at every range. Elements beyond Ni bring spin–orbit coupling, except beside some lanthanides. Zero-point motion, narrowing wide gaps by up to 1 eV, is omitted. Allowing for both, over 39 solids (Riemelmoser et al., 2026, Nat. Commun. 17, 8323) its mean error was 0.1 eV for gaps under 4.5 eV and 0.4 above. HSE06 rivals it only below 2 eV. The DFT code gives the permittivity and the levels, and our own scripts find the band edges among them.", "caveats": ["This hybrid has no fitted number, but its authors chose r²SCAN as its base by agreement with measured band gaps, and this crystal may have been among those compared."]}, "values": {"band_gap_by_DD-r²SCANH_in_eV": 2.88, "excess_of_the_least_direct_gap_over_the_band_gap_by_DD-r²SCANH_in_eV": 0.09, "electronic_permittivity_by_r²SCAN": 4.9}, "structure": {"cell": {"a": 6.485, "b": 7.067, "c": 9.614, "alpha": 108.93, "beta": 90.89, "gamma": 116.15}, "sites": [["Nb", "2i", 0.1073, 0.2225, 0.2236], ["Br", "2i", 0.0763, 0.8139, 0.5621], ["Br", "2i", 0.1236, 0.6156, 0.8516], ["Br", "2i", 0.2479, 0.1873, 0.9547], ["Br", "2i", 0.3105, 0.0051, 0.2484], ["Br", "2i", 0.4559, 0.5861, 0.3348]], "relaxed_in": "r²SCAN+rVV10", "starting_structure": "a measured one from the Crystallography Open Database"}, "notes_on_the_results": {"notes": ["The DFT code calculated the crystal as relaxed in r²SCAN+rVV10, with no atom moved, in the dielectric-dependent hybrid DD-r²SCANH, which here is r²SCAN with 20.4% exact exchange at every range.", "That share is the inverse of the electronic permittivity, which by perturbation theory in r²SCAN is 4.90, the mean of the principal values 4.61, 4.87 and 5.24.", "Band gap in DD-r²SCANH, with spin–orbit coupling: 2.88 eV, indirect, from Γ to a point near k = (0.28, 0.19, −0.35). The least direct gap is 2.97 eV, at Γ. Without the coupling the band gap is 3.01 eV. The change that the coupling makes was found on a coarser k-mesh. Here k is in the reciprocal axes of the conventional cell."]}, "run_times": {"this_calculation": ["r²SCAN DFPT permittivity and Born charges with their ground state (12 atoms, 48 k-points, further k-points of its own for the field's response): 23 s on 16 vCPUs (AMD EPYC).", "r²SCAN-based global hybrid single point with band energies (12 atoms, 32 k-points, bands at 4 k-points): 81 s on 32 vCPUs (Intel Xeon).", "r²SCAN-based global hybrid single point with band energies (12 atoms, 12 k-points, bands at 10 k-points): 65 s on 16 vCPUs (AMD EPYC).", "r²SCAN+SOC single point with band energies (12 atoms, 18 k-points, with a search for the band edges over many further k-points): 10 s on 16 vCPUs (Intel Xeon).", "r²SCAN-based global hybrid+SOC single point with band energies (12 atoms, 12 k-points, bands at 4 k-points): 22 min on 16 vCPUs (Intel Xeon).", "Together these used 7.1 vCPU-hours."]}}